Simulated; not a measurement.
{"what": "The least recoil energy that knocks H₂O off a surface, as in sputtering and in the ion step of plasma atomic layer etching", "surface": "a rearranged form of amorphous Al₂O₃ with OH, then modified (added HF: 6 in the cell, or 5.4 per nm²)", "kick": "It's given to the group H₂O, led by its O, along the outward normal. All its atoms get the same velocity, whereas a real collision usually hits one. Of a recoil of the O alone, only 89% would be the motion of the group as a whole, so its threshold could be quite different.", "series": "Other records change the material, its ending, the modifier, its coverage, the kicked atoms or the angle.", "method": "Born–Oppenheimer molecular dynamics in plane-wave PAW DFT, with r²SCAN in VASP, a cutoff of 400 eV and no dipole correction. It has Γ alone, Gaussian smearing of 0.08 eV, whose free energy it follows, and the PAW files Al, F, H and O.", "search": "The kicked atoms are given one common velocity, and the rest start still, at 0 K. Velocity Verlet moves them on VASP's forces, with no thermostat and a time step that keeps each move under about 0.1 Å. As bonds stretch, the electrons are solved again from spin-polarised starts, and a lower state is taken. A trial near the threshold then goes back to about where that state became the lower. The energy that it still gains is added to the outward motion of the kicked atoms and their ligands. A trial ends once the leading atom has turned back, or has come clear, with whatever it carries, by 2.5 Å more than the covalent radii's sum and at least 4 Å, or by 0.8 Å less once it's over the whole slab and pulled by under 0.2 eV/Å. One that does neither in 1.6 ps or 700 steps, or that nears the slab's next image, counts as not leaving. One that is clear counts as leaving if it has energy to spare. That is its kinetic energy along the normal, less the binding that remains and the numerical drift of the total energy, of which a hot molecule, or one with atoms that weren't kicked, is charged only its rise's share. The binding comes from the slab and the fragment calculated apart, each neutral and as it stands. Kicks are tried until one that takes it off and one that doesn't lie within 6%. That assumes that a stronger kick never does less, which can fail where the atom runs into others or can take them with it. Where that seemed likely, a weaker kick was tried too.", "limits": "This is one site and one direction, and counts only the first flight. What leaves is taken to be neutral, and the electrons stay in their lowest state that was found. Their total spin is free to change, which a real flight may be too quick for, and would then cost more. There are no vibrations, which would spread the threshold, and no spin–orbit coupling, which would lower it for a heavy open-shell atom. It isn't the ion energy at which sputtering begins, since an ion passes on only part of its energy, and that has to be turned outwards.", "check_against_measurements": "Three thresholds in r²SCAN were checked against electron-beam damage. A threshold's largest part is the energy to free an atom, which was checked by 24 elements' cohesive energies, without zero-point or spin–orbit terms. In r²SCAN those are a mean of 0.36 eV (6%) off, and the differences between elements 0.51 eV (25%), of which 94% have the right sign. The three thresholds meet the marks that were set beforehand, and those differences miss theirs, of 20%. Neither check has a surface of this sort, so it's unchecked.", "slab": "Al₃₆F₆H₂₀O₆₁, over 111 Å². The slab was cut from a glass that the learned potential PET-MAD-S 1.6 quenched from the melt, and that r²SCAN+rVV10 relaxed to zero stress. Its lower part is held, and carries three split water molecules. That potential placed the water, and annealed the slab, and r²SCAN+rVV10 then chose among several forms. This is one patch of 1.1 nm² of one glass, whose sites differ from each other and from other patches'. All that, and any count in its name, describes the surface as it was first made. A further search with nothing added, on learned potentials and then in DFT, found a rearranged form, which is the start here. Back bonds broken: 7 Al–O. New ones: 8 Al–O. It has 2 fewer OH and 1 more H₂O. Some H has gone into the slab, down to 3.7 Å under its top cation. A real surface needn't have this form. The modified layer is the lowest, in r²SCAN+rVV10 in our DFT code, of those that learned potentials proposed after 8,136 trial structures. A plasma leaves a layer that is less ordered, and often thicker. Its lattice is r²SCAN+rVV10's, from our DFT code. Its free atoms were relaxed in r²SCAN in VASP, to a largest force of 0.03 eV/Å.", "threshold_in_r²SCAN": {"eV": 1.12, "between_eV": [1.077, 1.136], "found": "where the spare energy vanishes, by interpolation", "the_O_leaves_just_above_it_as": "H₂O", "ratio_to_the_frozen_removal_energy": 0.92}, "the_kicked_atoms": {"about": "In r²SCAN, before the kick. Bonds are judged by distance, up to 1.25 times the covalent radii's sum, but none is counted between a compound's cations, and only one for an H on a non-metal. Bader's charges scatter by about 0.1 e between like atoms.", "kicked_mass_Da": 18.0, "depth_of_the_O_under_the_highest_atom_Å": 0.96, "bonds_to_the_rest_Å": "none", "bonds_within_the_group_Å": {"O–H": [0.97, 0.98]}, "nearest_contact": "O–H, at 1.51 Å. With no bond by that rule, it may still be held by its charge or by hydrogen bonds.", "Bader_charges_e": {"the_kicked_O": -1.36, "the_whole_group": 0.05}, "the_slab's_gap_on_these_k_points_eV": 4.63}, "frozen_removal_energy": {"about": "The energy to take the kicked atoms far away with every atom frozen, theirs and the slab's, as single points on the r²SCAN structure. The slab and the free atoms are each neutral, and each the lowest that a few starting spins led to. The other methods start from r²SCAN's electronic states, and only rVV10 has long-range dispersion. Nothing relaxes, so it's more than a desorption energy.", "eV": {"r²SCAN": 1.21, "r²SCAN+rVV10": 1.33, "PBEsol": 1.25, "RPBE": 0.78, "HSE06": 1.1}, "the_methods": "agree that it costs energy", "spread_eV": 0.55, "spread_%_of_r²SCAN's": 45.0, "moments_in_r²SCAN_μB": {"free H₂O": 0, "the slab that is left": 0.0}}, "trials_in_r²SCAN": [{"kick_eV": 1.077, "outcome": "H₂O comes clear, but would fall back", "after_fs": 183, "steps_calculated": 122, "highest_rise_of_the_group's_centre_Å": 3.72, "binding_that_remains_eV": 0.09, "spare_eV": -0.04, "drift_of_the_total_energy_%_of_the_kick": 10.8}, {"kick_eV": 1.136, "outcome": "H₂O leaves", "after_fs": 174, "steps_calculated": 116, "highest_rise_of_the_group's_centre_Å": 3.8, "binding_that_remains_eV": 0.08, "spare_eV": 0.02, "drift_of_the_total_energy_%_of_the_kick": 10.8}, {"kick_eV": 1.199, "outcome": "H₂O leaves", "after_fs": 160, "steps_calculated": 107, "highest_rise_of_the_group's_centre_Å": 3.77, "binding_that_remains_eV": 0.08, "spare_eV": 0.08, "drift_of_the_total_energy_%_of_the_kick": 10.0}, {"kick_eV": 1.998, "outcome": "H₂O leaves", "after_fs": 94, "steps_calculated": 63, "highest_rise_of_the_group's_centre_Å": 3.59, "binding_that_remains_eV": 0.11, "spare_eV": 0.84, "drift_of_the_total_energy_%_of_the_kick": 5.7}], "the_slowest_flight_that_left": {"about": "In r²SCAN, after the kick of 1.136 eV. The rise, the kinetic energy and the pull are along the normal, for the centre of mass of the kicked atoms with any ligands that hung on them, less any that have broken away. Their moment is that within the PAW spheres, which hold only part of it.", "columns": ["fs", "rise_Å", "kinetic_energy_eV", "the_cell's_potential_energy_eV", "pull_back_eV_per_Å", "moment_μB"], "rows": [[16.3, 0.54, 0.88, 0.24, 0.6, 0.0], [32.8, 1.01, 0.68, 0.44, 0.33, 0.0], [52.3, 1.51, 0.55, 0.58, 0.21, 0.0], [74.8, 2.02, 0.44, 0.67, 0.2, 0.0], [98.8, 2.52, 0.35, 0.77, 0.14, 0.0], [125.8, 3.02, 0.29, 0.85, 0.15, 0.0], [155.8, 3.52, 0.24, 0.93, 0.05, 0.0]], "hardest_pull_eV_per_Å": 0.64, "at_a_rise_of_Å": 0.35, "as_H₂O_comes_clear": {"angle_from_the_normal_deg": 15, "kinetic_energy_of_its_sideways_motion_eV": 0.02, "kinetic_energy_of_its_rotation_and_vibration_eV": 0.03, "kinetic_energy_of_the_slab_eV": 0.06, "largest_move_of_an_atom_of_the_slab_Å": 0.8}}, "tests_of_the_method": {"The frozen removal energy in r²SCAN on a shifted 2×2 mesh": {"eV": 1.22, "difference_eV": 0.0, "difference_%": 0.2}}, "structure": {"about": "In Å, with atoms counted from 0.", "cell": [[10.363, 0.0, 0.0], [-0.074, 10.699, 0.0], [0.0, 0.0, 26.1]], "symbols": ["Al", "Al", "O", "O", "O", "Al", "O", "Al", "O", "O", "O", "Al", "O", "O", "O", "Al", "O", "Al", "Al", "Al", "Al", "O", "O", "O", "O", "Al", "O", "O", "O", "Al", "O", "Al", "O", "Al", "Al", "O", "O", "O", "O", "Al", "O", "O", "Al", "O", "H", "H", "O", "H", "H", "O", "H", "H", "Al", "Al", "O", "O", "O", "O", "O", "Al", "O", "O", "Al", "O", "O", "Al", "O", "Al", "O", "Al", "O", "Al", "O", "Al", "O", "O", "O", "Al", "Al", "O", "O", "O", "Al", "O", "Al", "Al", "O", "O", "O", "Al", "O", "O", "H", "H", "H", "Al", "Al", "O", "Al", "O", "O", "O", "Al", "O", "O", "O", "H", "H", "H", "F", "H", "F", "H", "F", "H", "H", "F", "F", "H", "H", "F", "H", "H"], "positions": [[1.776, 5.05, 4.104], [1.059, 2.227, 4.485], [7.309, 9.059, 3.923], [9.895, 2.857, 3.856], [2.843, 6.349, 4.106], [8.641, 10.293, 4.097], [2.407, 3.369, 4.13], [9.449, 4.684, 4.081], [7.394, 1.112, 4.008], [9.609, 8.793, 4.656], [0.419, 4.942, 5.326], [3.141, 7.388, 5.432], [5.21, 2.731, 4.013], [3.776, 9.044, 5.201], [1.708, 0.529, 4.281], [8.071, 7.672, 4.858], [9.387, 0.712, 5.424], [8.473, 2.212, 4.85], [3.864, 3.176, 5.336], [5.698, 9.097, 4.78], [2.936, 10.63, 5.5], [1.593, 7.613, 6.329], [4.031, 1.361, 5.509], [7.882, 4.029, 4.639], [8.667, 6.339, 3.703], [10.305, 8.272, 6.16], [9.011, 7.104, 6.36], [6.329, 7.542, 5.528], [4.096, 6.629, 6.674], [0.954, 4.024, 6.782], [0.801, 2.328, 6.245], [0.226, 0.58, 6.739], [2.728, 4.054, 6.619], [5.694, 1.061, 4.626], [6.879, 4.149, 6.114], [1.936, 10.629, 6.955], [9.971, 9.604, 7.252], [5.972, 10.427, 5.972], [5.134, 4.168, 6.174], [5.875, 6.843, 7.183], [7.274, 5.504, 7.122], [7.605, 2.534, 6.503], [4.009, 4.947, 7.604], [0.467, 5.129, 2.828], [0.559, 4.656, 2.0], [9.216, 6.821, 3.071], [5.081, 10.394, 3.52], [5.632, 10.403, 2.731], [5.85, 3.325, 3.611], [9.748, 10.666, 2.761], [9.607, 0.713, 2.198], [1.074, 0.032, 3.696], [8.97, 6.018, 7.742], [1.825, 7.19, 8.029], [10.031, 4.495, 7.986], [5.209, 5.923, 8.648], [2.454, 5.608, 8.569], [9.762, 1.212, 8.276], [0.124, 7.142, 8.469], [5.926, 10.084, 7.686], [2.118, 1.456, 9.09], [4.491, 3.497, 8.755], [2.577, 10.356, 8.643], [8.577, 5.962, 9.551], [2.553, 8.502, 8.921], [9.153, 10.039, 8.736], [6.275, 8.376, 8.167], [8.055, 1.767, 8.023], [0.541, 5.62, 10.619], [5.811, 3.085, 9.982], [4.455, 10.547, 8.611], [5.094, 6.067, 10.35], [0.476, 10.225, 9.57], [3.36, 2.505, 9.629], [2.624, 3.708, 10.74], [8.669, 8.647, 9.761], [9.053, 7.037, 11.86], [6.899, 8.481, 9.849], [2.892, 8.311, 10.715], [7.563, 0.073, 8.213], [3.421, 6.509, 10.915], [6.481, 7.073, 10.804], [2.21, 5.36, 10.287], [1.023, 8.186, 11.065], [4.813, -0.068, 10.556], [6.315, 14.679, 12.808], [2.888, 10.232, 10.63], [4.708, 1.736, 10.493], [6.487, 10.094, 10.544], [9.911, 7.248, 10.169], [9.254, 2.204, 12.941], [3.201, 8.591, 12.642], [2.279, 10.801, 11.162], [0.822, 8.239, 12.009], [13.583, 13.852, 13.449], [9.712, 4.509, 9.885], [0.484, 1.333, 9.888], [7.439, 2.645, 9.429], [8.51, 2.493, 11.15], [8.843, 0.693, 10.769], [-0.255, 2.862, 10.296], [5.759, 4.541, 11.052], [7.733, 5.904, 11.287], [8.442, 4.291, 11.366], [6.793, 2.378, 11.936], [12.668, 13.649, 13.145], [7.265, 10.698, 10.576], [6.363, 1.579, 12.278], [2.45, 3.412, 11.709], [1.147, 1.055, 11.571], [8.628, 13.452, 13.572], [4.79, 14.475, 13.536], [10.118, 13.136, 13.015], [4.716, -2.011, 10.474], [0.639, 9.588, 10.298], [3.624, 7.832, 13.067], [6.841, 16.389, 12.935], [7.402, 14.254, 14.101], [3.831, 9.385, 12.719], [9.603, 6.563, 12.497], [4.788, -0.125, 12.368], [9.101, 0.186, 11.553], [12.601, 12.691, 13.014]], "held_atoms": [0, 1, 2, 3, 4, 5, 6, 7, 8, 9, 10, 11, 12, 13, 14, 15, 16, 17, 18, 19, 20, 21, 22, 23, 24, 25, 26, 27, 28, 29, 30, 31, 32, 33, 34, 35, 36, 37, 38, 39, 40, 41, 42, 43, 44, 45, 46, 47, 48, 49, 50, 51], "kicked_atoms": [105, 94, 122], "direction_of_the_kick": [0, 0, 1], "moves_of_over_0.2_Å_by_the_end_of_the_trial_at_1.136_eV": {"H 94": [-0.13, -0.04, 2.83], "O 105": [0.12, 0.12, 3.84], "H 108": [-0.62, -0.13, -0.49], "H 112": [-0.09, -0.23, 0.09], "H 122": [-0.01, 2.0, 4.16]}}, "run_times": ["r²SCAN relaxation in VASP (123 atoms): 378 s on 32 vCPUs (AMD EPYC).", "single point in VASP (r²SCAN), 8 runs (120 to 123 atoms): 43 to 185 s each on 32 vCPUs (AMD EPYC).", "single points of a free atom or molecule in VASP, in several spin states (r²SCAN), 5 runs (3 atoms): 30 to 46 s each on 16 vCPUs (AMD EPYC).", "a leg of a r²SCAN trajectory in VASP, 5 runs (123 atoms): 644 to 4,694 s each on 32 vCPUs (AMD EPYC, Intel Xeon).", "single points in VASP (r²SCAN, r²SCAN+rVV10, PBEsol, RPBE), 2 runs (120 to 123 atoms): 96 to 110 s each on 32 vCPUs (AMD EPYC).", "single points of a free atom or molecule in VASP, in several spin states (r²SCAN, r²SCAN+rVV10, PBEsol, RPBE) (3 atoms): 47 s on 16 vCPUs (AMD EPYC).", "r²SCAN single point in VASP, with Bader's charges by critic2 (123 atoms): 123 s on 32 vCPUs (Intel Xeon).", "single points in VASP (r²SCAN, HSE06), 2 runs (120 to 123 atoms): 430 to 465 s each on 32 vCPUs (AMD EPYC).", "single points of a free atom or molecule in VASP, in several spin states (r²SCAN, HSE06) (3 atoms): 43 s on 16 vCPUs (AMD EPYC)."]}